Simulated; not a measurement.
{"formula": "ScPuO4", "space_group": "R-3m", "property": "refractive index and optical absorption", "method": {"name": "r²SCAN by independent particles, moved to HSE06's gap, without excitons, local fields, phonons or spin–orbit coupling", "program": "dft", "known_error": "We have no test on magnets, and in our tests on 54 other crystals with direct gaps over 1.2 eV, it missed the refractive index measured below the gap by 3% on average."}, "notes": ["Spin–orbit coupling, which is left out, splits a partly filled f shell, and may change the gap and this spectrum markedly.", "The onsets share the error of HSE06's gap. We have no test on such magnets, and in our tests on four magnetic dioxides of actinides HSE06 missed the measured gap by 0.3 eV on average.", "Coordinates of k are in the reciprocal axes of the conventional cell.", "The remaining notes are on the crystal's structure and ground state.", "A partly filled 5f shell has several states in r²SCAN, and a calculation can end in one that is up to 0.1 eV per atom above the lowest, with another gap and another ranking of the magnetic orders.", "r²SCAN puts the filled 5f levels of plutonium too high and the empty ones too low, so the real gap may be much wider than r²SCAN's, as it was by 1.5 to 2 eV in our tests of three dioxides.", "r²SCAN can choose the wrong magnetic order, or give one to a crystal that really has none."], "caution": "Some of these results are doubtful; see the notes after them.", "values": {"refractive_index_at_long_wavelengths": 2.38, "electronic_permittivity": 5.68, "refractive_index_at_589_nm": 2.51, "refractive_index_at_589_nm_by_polarisation": {"across c": 2.41, "along c": 2.68}, "birefringence_at_long_wavelengths": 0.252, "birefringence_at_589_nm": 0.27, "abbe_number": 13, "onset_of_direct_absorption_at_1_per_μm_eV": 3.17, "onset_above_band_gap_eV": 0.57, "onset_of_direct_absorption_at_10_per_μm_eV": 3.39, "direct_absorption_at_589_nm_per_μm": 0, "efficiency_of_an_ideal_solar_cell_0.5_μm_thick_by_direct_absorption_percent": 2.6}, "structure": {"cell": {"a": 3.783, "c": 16.86}, "sites": [["Sc", "3a", 0, 0, 0], ["Pu", "3b", 0, 0, 0.5], ["O", "6c", 0, 0, 0.1269], ["O", "6c", 0, 0, 0.376]], "relaxed_in": "r²SCAN", "starting_structure": "a calculated one from the Open Quantum Materials Database"}, "ground_state": {"method": "r²SCAN", "program": "dft", "energy_above_hull_meV_per_atom": 20, "magnetic_order": "ferromagnetic"}, "notes_on_the_results": {"notes": ["Every transition is moved up by 1.71 eV, which makes the least direct gap 2.99 eV, as in HSE06. The band gap in HSE06 is 2.60 eV, and without phonons nothing is absorbed between the two.", "The transition across r²SCAN's least direct gap, at the zone-boundary point k = (0.5, 0, 0.5), is forbidden or nearly so: its Kane energy 2|p|²/m is under 0.01 eV. No transition at that point up to 3.0 eV higher has a mean Kane energy of 1 eV.", "Up to 10 eV, the mean ε₂, smoothed by 0.1 eV, has peaks of 4.5 at 3.5 eV, 5.6 at 6.6 eV, 6.7 at 8.0 eV and 5.9 at 9.6 eV.", "Sunlight (AM1.5G) offers 5.1 mA/cm² above the band gap of 2.60 eV, of which a film 500 nm thick on a mirror, with no reflection at its front, absorbs 1.2 by direct transitions. With only the radiative loss of a perfect absorber with that gap, a film's efficiency would be 2.6%. With so indirect a gap a real film also absorbs with a phonon's help, as silicon does, and could be far more efficient. That is as uncertain as the absorption near the edge.", "The shift exceeds the gap that it corrects, so the strength of the absorption near the edge is uncertain. Where that absorption is strong, the index is uncertain too, even at long wavelengths. In a magnet one shift for all transitions is crude, and those within an ion's own shell, which colour many such crystals, are missing. With Pu, spin–orbit coupling could lower the edge by anything from almost nothing to about 1.2 eV, and no value from this spectrum is corrected for that. If p, d or f levels of Pu form a band edge, spin–orbit coupling mixes them, which can brighten a weak or forbidden transition, though not one that parity forbids. r²SCAN misplaces the f levels of Pu, so the transitions from or to them are unreliable.", "The remaining notes are on the crystal's structure and ground state.", "The ground state's moments on plutonium are the spins alone, without the orbital moments that spin–orbit coupling brings. The real moments on plutonium, and their order, may be quite different, or they may vanish."]}, "run_times": {"this_property": ["HSE06 single point with band energies, 2 runs (6 atoms, 108 k-points, bands at 2 k-points, spin-polarised): 36 to 38 s each on 16 vCPUs.", "PBEsol+U single point, 2 runs (6 atoms, 32 k-points, spin-polarised): 3 to 4 s each on 4 vCPUs (Intel Xeon).", "PBEsol+U search for the lowest filling of the orbitals (6 atoms, 32 k-points, spin-polarised, light settings): 14 s on 4 vCPUs (Intel Xeon 6975P-C).", "r²SCAN single point with independent-particle optics, 2 runs (6 atoms, 784 k-points, spin-polarised): 55 s (1 k-point for the optics, 26 empty bands) and 4.5 min (34 empty bands, k·p interpolation between the k-points) on 4 vCPUs (Intel Xeon).", "Together these used 43 vCPU-minutes."]}}